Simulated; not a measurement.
{"formula": "Ni6PtSb", "space_group": "Fm-3m", "property": "magnetic moments under pressure", "method": {"name": "r²SCAN, from cells of slightly less and more volume with the shape and atoms relaxed, at 0 K", "program": "dft", "known_error": "In our tests of r²SCAN on three strongly magnetic metals, the net moment's fall with pressure was within 12% of the measured one in two of them, but three times too small in YFe₂, and in 29 crystals whose d ln m/d ln V was 1 or more, another meta-GGA found no magnetic order in half, and typically differed by a factor of two in the rest."}, "notes": ["The values leave out spin–orbit coupling.", "The remaining notes are on the crystal's structure and ground state.", "r²SCAN can give a metal moments that are too large, or that the real one lacks, and can choose the wrong order."], "structure": {"cell": {"a": 7.323}, "sites": [["Ni", "24d", 0, 0.25, 0.25], ["Pt", "4a", 0, 0, 0], ["Sb", "4b", 0.5, 0.5, 0.5]], "relaxed_in": "r²SCAN", "starting_structure": "a calculated one, made by putting other elements into a structure from the Materials Project or the Crystallography Open Database and relaxing it with the learned potential PET-OMat"}, "values": {"log_moment_slope_with_log_volume": 1.68, "hydrostatic_bulk_modulus_GPa": 195}, "ground_state": {"method": "r²SCAN", "program": "dft", "energy_above_hull_meV_per_atom": 44, "magnetic_order": "ferromagnetic"}, "notes_on_the_results": {"notes": ["With 2% less and more volume (steps of 0.02 in ln V), and the shape and atoms relaxed, in the same magnetic order, the pressure changes by +4.13 and −3.69 GPa, which is a bulk modulus of 195 GPa.", "The integral of the spin density's size, which is 0.56 μB per atom, changes by −3.08% when squeezed and by +3.62% when stretched, so d ln m/d ln V is 1.68. The net moment changes by −0.101 and +0.127 μB per formula unit."]}, "run_times": {"this_property": ["r²SCAN relaxation in a fixed cell, 3 runs (8 atoms, 1,024 k-points, spin-polarised, 1 step): 9 s each on 16 vCPUs (AMD EPYC), summing to 27 s."]}}